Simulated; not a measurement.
{"formula": "Ba2LaInO5", "space_group": "Cmc2_1", "property": "Seebeck coefficient against doping and temperature", "of": {"carriers": "electrons"}, "method": {"name": "Boltzmann equation at a constant relaxation time, on HSE06's bands with spin–orbit coupling, as our own script fitted them to its levels and r²SCAN's", "program": "The DFT code and BoltzTraP2 26.3.1", "known_error": "In our only tests with gaps over 1 eV in r²SCAN, on three oxides and TiCoSb, whose gaps reach 2.2 eV, it fell short of all 14 measured coefficients, typically by a third. Our checks add no k-points between the lines that a note describes, so a value can occasionally be off by several times what they show, above all where many bands cross near an edge, as in a supercell."}, "notes": ["Each mass is that of one parabolic band with as many electrons and the same conductivity or Seebeck coefficient.", "The values without an axis are for grains of all orientations side by side.", "While one sign of carrier conducts, the coefficient depends on how the relaxation time changes with energy, and not on its length. The second set of values has scattering in proportion to the density of states, which in doped crystals missed measurements by more, nearly always falling short, and sometimes had the wrong sign.", "The highest power factor is sought among the dopings of 10¹⁷ to 10²¹ per cm³ that give the coefficient the carriers' own sign, and leave the Fermi level within 0.5 eV of the gap.", "Doping only moves the Fermi level in the static crystal's bands, which is crude at 10²¹ per cm³. Phonon drag and polarons are left out, and whether the crystal can be so doped or so heated isn't calculated.", "The remaining notes are on the crystal's structure and ground state.", "The gap in r²SCAN is typically 20 to 30% too narrow, by our tests."], "caution": "Some of these results are doubtful; see the notes after them.", "structure": {"cell": {"a": 3.704, "b": 14.863, "c": 11.48}, "sites": [["Ba", "4a", 0, 0.1029, 0], ["Ba", "4a", 0, 0.1366, 0.3992], ["La", "4a", 0, 0.2174, 0.6815], ["In", "4a", 0, 0.4775, 0.2341], ["O", "4a", 0, 0.0491, 0.6519], ["O", "4a", 0, 0.2786, 0.043], ["O", "4a", 0, 0.3267, 0.3053], ["O", "4a", 0, 0.3774, 0.6946], ["O", "4a", 0, 0.4903, 0.91]], "relaxed_in": "r²SCAN", "starting_structure": "a calculated one from the Alexandria database"}, "values": {"net_doping_per_cm3": [1e+18, 1e+19, 1e+20, 1e+21], "seebeck_coefficient_microvolt_per_K": {"300 K": [-379, -191, -58, null], "600 K": [-470, -275, -108, null], "900 K": [-524, -327, -148, null]}, "seebeck_coefficient_with_scattering_by_density_of_states_microvolt_per_K": {"300 K": [-333, -150, -34, null], "600 K": [-420, -227, -69, null], "900 K": [-471, -275, -100, null]}, "seebeck_coefficient_by_axis_microvolt_per_K": {"a": {"300 K": [-380, -192, -59, null], "600 K": [-472, -277, -111, null], "900 K": [-528, -332, -153, null]}, "b": {"300 K": [-378, -190, -56, null], "600 K": [-467, -272, -104, null], "900 K": [-518, -322, -140, null]}, "c": {"300 K": [-379, -191, -58, null], "600 K": [-470, -275, -108, null], "900 K": [-524, -328, -149, null]}}, "conductivity_over_relaxation_time_1e18_per_ohm_m_s": {"300 K": [0.067, 0.66, 6.1, null], "600 K": [0.064, 0.64, 6.0, null], "900 K": [0.061, 0.61, 5.8, null]}, "conductivity_over_relaxation_time_by_axis_1e18_per_ohm_m_s": {"a": {"300 K": [0.071, 0.7, 6.7, null], "600 K": [0.069, 0.68, 6.6, null], "900 K": [0.067, 0.66, 6.4, null]}, "b": {"300 K": [0.067, 0.67, 6.0, null], "600 K": [0.064, 0.63, 5.8, null], "900 K": [0.06, 0.59, 5.5, null]}, "c": {"300 K": [0.062, 0.62, 5.7, null], "600 K": [0.06, 0.59, 5.6, null], "900 K": [0.057, 0.57, 5.4, null]}}, "fermi_level_above_the_conduction_band_bottom_eV": {"300 K": [-0.05, 0.02, 0.18, null], "600 K": [-0.15, -0.02, 0.17, null], "900 K": [-0.28, -0.09, 0.14, null]}, "conductivity_mass_in_electron_masses": {"300 K": [0.42, 0.42, 0.46, null], "600 K": [0.44, 0.44, 0.47, null], "900 K": [0.46, 0.46, 0.49, null]}, "seebeck_mass_in_electron_masses": {"300 K": [0.41, 0.41, 0.42, null], "600 K": [0.42, 0.42, 0.43, null], "900 K": [0.42, 0.42, 0.43, null]}, "highest_power_factor_over_relaxation_time_1e10_W_per_m_K2_s": {"300 K": 2.6, "600 K": 7.2, "900 K": 13}, "doping_at_that_power_factor_per_cm3": {"300 K": 2e+19, "600 K": 7e+19, "900 K": 1e+20}, "seebeck_coefficient_at_that_power_factor_microvolt_per_K": {"300 K": -134, "600 K": -134, "900 K": -140}, "gap_of_these_bands_eV": 3.82}, "ground_state": {"method": "r²SCAN", "program": "dft", "energy_above_hull_meV_per_atom": 53, "magnetic_order": "none"}, "notes_on_the_results": {"notes": ["The bands are r²SCAN's, corrected by a fit to HSE06's own levels at 39 k-points. Near the edges the fit misses a point that is left out of it by about 4 meV, on average.", "The bands have a gap of 3.82 eV, against a gap of 2.89 eV in r²SCAN with spin–orbit coupling. HSE06 places f bands only roughly, so these results would be unreliable if the narrow f bands of La lay near a band edge, which this calculation doesn't tell.", "Within 0.3 eV of their bottom, the conduction bands have minima at Γ (one valley).", "The sums count the calculated bands' states within 1.2 eV of the band edges, with BoltzTraP2's limit on the Fermi function's argument (fd._FD_XMAX) set to 60. For the second set, our script finds the mean squared velocity at each energy in bins of 0.005 meV, on up to eight randomly shifted k-meshes.", "BoltzTraP2 interpolated the bands from 262 k-points that symmetry leaves distinct, and misses further points near the edges by about 2 meV. The crystal's lattice planes lie up to 11.5 Å apart, so each k-point near a band edge was put on a line of 12 across the zone, at right angles to those planes. As a check, the sums were repeated with lines of half as many, and with a Fourier series that is smoother from one line to the next, each time with other random shifts. That changes the given tables of Seebeck coefficients and conductivities by 5% or less, with a coefficient's size taken as at least 86 μV/K and at most 500.", "A null Seebeck coefficient at one doping is where the Fermi level would lie over 0.5 eV beyond the gap, which wasn't calculated."]}, "run_times": {"this_property": ["r²SCAN+SOC single point with band energies, 4 runs (18 atoms, 48 k-points): from 19 s (bands at 23 k-points) to 91 s (bands at 85 k-points) on 16 vCPUs, summing to 3.5 min.", "Gaussian-process model of a hybrid's correction to the bands, 3 runs: 1 to 2 s each on 4 vCPUs (AMD EPYC), summing to 5 s.", "HSE06+SOC single point with band energies, 3 runs (18 atoms, 20 k-points, light settings): from 2.8 min to 3.6 min (both of those: bands at 9 k-points) on 32 vCPUs (Intel Xeon), summing to 9.8 min.", "r²SCAN+SOC single point with band energies, 2 runs (18 atoms, 48 k-points, bands at 83 k-points): 2.2 to 6.3 min each on 16 vCPUs (Intel Xeon).", "BoltzTraP2, band interpolation and Boltzmann transport, 3 runs (18 atoms, 40 bands): from 45 s to 51 s (both of those: 262 irreducible k-points) on 4 vCPUs, summing to 2.4 min.", "BoltzTraP2, band interpolation and search for valleys (18 atoms, 40 bands, 102 irreducible k-points): 4 s on 4 vCPUs (AMD EPYC).", "Together these used 8.6 vCPU-hours."]}}